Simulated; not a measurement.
{"formula": "VN", "space_group": "Fm-3m", "property": "dilute substitutional solute", "of": {"solute": "Ba", "on_the_site_of": "V"}, "method": {"name": "r²SCAN supercell, relaxed in a fixed cell and corrected for its strain", "program": "dft", "known_error": "In pure non-magnetic metals, plain r²SCAN missed 22 measured heats of solution by 0.13 eV on average and up to 0.5, 32 changes of volume by 0.6 Å³ and up to 3.8, with transition metals' the worst, and 18 bindings with a vacancy by 0.07 eV and up to 0.2, and all three heats at saturation were 0.3 to 0.7 eV too high; no compound was checked; no magnet was checked in this functional."}, "notes": ["Those differ slightly, which adds to the error of any difference between the runs, and can by itself fail a check.", "One atom of Ba took the place of one of V in an antiferromagnetic supercell of 88 atoms that repeats every 9.7 Å, and the atoms were relaxed in the fixed cell.", "No site between the atoms was calculated. Each relaxation kept its starting symmetry, so a lower form with less would have been missed. Zero-point motion and the entropy of vibrations are left out.", "The remaining notes are on the crystal's structure and ground state.", "A real form can lie above another if it is made at high pressure or temperature. DFT can also misrank two forms, as r²SCAN puts rutile above anatase, and hcp Co above bcc.", "r²SCAN can give a metal moments that are too large, or that the real one lacks, and can choose the wrong order."], "caution": "Some of these results are doubtful; see the notes after them.", "structure": {"cell": {"a": 4.148}, "sites": [["V", "4a", 0, 0, 0], ["N", "4b", 0.5, 0.5, 0.5]], "relaxed_in": "r²SCAN", "starting_structure": "a measured one from the Crystallography Open Database"}, "values": {"replaces": "V", "heat_of_solution_from_its_element_eV": 5.68, "chemical_potential_of_the_replaced_atom_for_that_heat_from_its_element_eV": -1.42, "heat_of_solution_at_saturation_eV": 7.35, "change_of_volume_Å3_per_solute_atom": 22.2}, "ground_state": {"method": "r²SCAN", "program": "dft", "energy_above_hull_meV_per_atom": 132, "magnetic_order": "antiferromagnetic"}, "notes_on_the_results": {"notes": ["Its heat of solution on V is 5.68 eV, counted from bcc Ba (space group Im-3m). That is for the growth of the host that favours the solute most, with a chemical potential, counted from the element at 0 K, of −1.42 eV for V, in equilibrium with N₂ gas at 1000 K and 1 bar. At saturation the heat on V is 7.35 eV, with chemical potentials, counted from the elements at 0 K, of −1.13 eV for Ba and −0.87 eV for V, in equilibrium with solid BaVN₂ from the Materials Project. The higher that is, the less dissolves there. The other elements' sites weren't calculated, and may be cheaper.", "Relaxing moves the nearest atoms: 6 N by 0.33 Å outwards on average. By the cell's stress and the host's bulk modulus, each atom of Ba would swell the crystal by 22.2 Å³, or 249% of a mean atom's volume. For the fixed cell's strain, 0.35 eV has been taken off its energy there. For so large a misfit, larger cells changed the heats by up to 0.2 eV in our tests. The Ba has next to no moment.", "The remaining notes are on the crystal's structure and ground state.", "The crystal lies 132 meV per atom above another structure of this formula, one from the Materials Project in space group P-6m2.", "In its magnetic order, a distortion strains the crystal by up to 2.0%, which is averaged out in the structure that is given."]}, "run_times": {"this_property": ["Choice of a supercell: 2 s on 16 vCPUs (AMD EPYC).", "r²SCAN single point, 3 runs (4 atoms, 4,620 k-points, spin-polarised): 24 to 31 s each on 16 vCPUs (AMD EPYC), summing to 83 s.", "r²SCAN single point (88 atoms, 210 k-points, spin-polarised): 6.5 min on 32 vCPUs (AMD EPYC).", "r²SCAN relaxation in a fixed cell (88 atoms, 3×3×3 k-mesh, spin-polarised, 11 steps): 33 min on 16 vCPUs (AMD EPYC).", "r²SCAN relaxation in a fixed cell (88 atoms, 3×3×3 k-mesh, spin-polarised, 5 steps): 2.2 min on 16 vCPUs (AMD EPYC).", "Together these used 13 vCPU-hours.", "Its runs, timed or not, include those on the perfect crystal, but not any shared ones behind its elements' energies and its competing phases."]}}